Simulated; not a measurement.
{"formula": "Ni3ZrS3", "space_group": "R-3", "property": "orbital make-up of the electronic states", "method": {"name": "r²SCAN, with Löwdin's projections of the states", "program": "our DFT code", "known_error": "In our tests on 61 crystals, our DFT code and VASP agreed within 0.05 eV on a centre and 1 point on a share nine times in ten, but another choice of orbitals often changes a share by 10 to 60% of itself, and typically moves a centre by 0.1 eV, or by 0.3 for an early metal's d and 0.7 for a metal's p."}, "notes": ["Our DFT code projects the states on free atoms' orbitals, made orthogonal by Löwdin's method, and our own script averages over energy, so counts and shares are approximate.", "A shell's centre is the mean energy of the middle 80% of its filled states, over all its element's atoms, and its marks are the means around their 10% and 90% points. Its count includes its share of the bonds, so a formally empty shell has one too.", "Energies are from the Fermi level, and states are counted down to −12 eV, or −17 for Zr 4d and S 3p. A shell may have gaps between its marks, so its centre is a mean and needn't be a level. Weight in a distant band can pull a mark far out, and the centre too.", "Densities of states are of both spins, and are converged to about 5%, except beside narrow peaks and in dips. Those at the Fermi level are averaged over about 0.1 eV, so beside a steep edge they take in its tail.", "The rest of the states lies in shells that aren't named, such as most elements' outer s, or in no orbital, as between the atoms. Most metals' empty p shells aren't projected on, so their neighbours' counts and shares take in part of that weight.", "The remaining notes are on the crystal's structure and ground state.", "r²SCAN can give a metal moments that are too large, or that the real one lacks, and can choose the wrong order."], "structure": {"cell": {"a": 6.303, "c": 18.167}, "sites": [["Ni", "18f", 0.0029, 0.347, 0.3772], ["Zr", "6c", 0, 0, 0.1669], ["S", "18f", 0.0012, 0.3252, 0.5836]], "relaxed_in": "r²SCAN", "starting_structure": "a calculated one from the Alexandria database"}, "values": {"filled_shells": {"Ni 3d": {"electrons_per_atom": 8.8, "centre_eV": -2.14, "lower_mark_eV": -4.7, "upper_mark_eV": -0.7}, "Zr 4d": {"electrons_per_atom": 3.1, "centre_eV": -3.79, "lower_mark_eV": null, "upper_mark_eV": -0.8}, "S 3p": {"electrons_per_atom": 4.6, "centre_eV": -5.72, "lower_mark_eV": -7.3, "upper_mark_eV": -2.3}}, "states_at_the_fermi_level_per_eV_per_atom": 0.23, "mean_states_per_eV_per_atom_in_ranges_from_the_fermi_level": {"−1.5 to 0 eV": 0.99, "−0.3 to 0 eV": 0.34, "0 to 0.3 eV": 0.53, "0 to 1.5 eV": 0.38}, "shares_at_the_fermi_level_percent": {"Ni 3d": 63, "S 3p": 22, "Zr 4d": 10, "the rest": 6}, "states_at_the_fermi_level_per_eV_per_atom_of_its_element": {"Ni 3d": 0.34, "Zr 4d": 0.16, "S 3p": 0.12}}, "ground_state": {"method": "r²SCAN", "program": "our DFT code", "energy_above_hull_meV_per_atom": 72, "magnetic_order": "antiferromagnetic"}, "notes_on_the_results": {"notes": ["Part of Zr 4d lies far down, among the s bands, which pull its lower mark down to −10.2 eV, so that isn't given as a value.", "Within 1.5 eV of the Fermi level the density of states, per eV and atom and averaged over about 0.1 eV, is highest (1.61) at the lower end of that range. Within 1.5 eV of the Fermi level it is lowest (0.022) at +0.70 eV."]}, "run_times": {"this_property": ["Our DFT code, r²SCAN single point with density of states (28 atoms, 7×7×7 k-mesh, 12×12×12 k-mesh for the density of states, spin-polarised): 3.5 min on 16 vCPUs (AMD EPYC)."]}}